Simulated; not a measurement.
{"formula": "Cu6Hg3As4S12", "space_group": "R3", "property": "point defect", "of": {"defect": "La on Hg's site"}, "method": {"name": "r²SCAN supercell at one k-point, searched from several starting structures in PBEsol, corrected for its size, and set against HSE06's band edges", "program": "VASP 6.6.1, with our DFT code for the band edges and the permittivity, and pydefect 0.10.1 for the correction"}, "notes": ["Where La has a partly filled d or f shell, its levels are less sure, since r²SCAN misplaces such a shell.", "This La has its usual valence at a charge of +1, so at −1 the last electrons may be trapped on the host's atoms beside it. Only the nearest neighbours are listed, so longer bonds may be left out.", "The remaining notes are on the crystal's structure and ground state.", "r²SCAN puts Cu's and Ag's filled d levels too high, so such a compound's gap is typically 0.6 to 1.1 eV too narrow, and can close."], "caution": "Some of these results are doubtful; see the notes after them.", "values": {"host_band_gap_eV": 1.25, "stable_charges": [1, -1], "transition_levels": [{"charges": "+1/-1", "above_valence_band_eV": 1.01, "below_conduction_band_eV": 0.24}], "formation_energy_with_fermi_level_at_valence_band_top_eV": {"+1": 1.11, "0": 2.24, "-1": 3.12}, "formation_energy_with_fermi_level_in_mid_gap_eV": 1.74, "growth_for_these_energies": {"favours_the_defect": "most", "chemical_potentials_from_elements_at_0_K_eV": {"La": -5.88, "Hg": -0.14}, "in_equilibrium_with": ["the phases into which the crystal would decompose, in its place", "elemental As", "solid As₄S₄ from the Materials Project", "solid HgS from the Materials Project", "solid La₄As₂S₉ (structure by analogy)"]}}, "structure": {"cell": {"a": 13.78, "c": 9.332}, "sites": [["Cu", "9b", 0.0347, 0.5964, 0], ["Cu", "9b", 0.0515, 0.1551, 0.6728], ["Hg", "9b", 0.109, 0.3638, 0.9971], ["As", "3a", 0, 0, 0.3093], ["As", "9b", 0.1698, 0.1164, 0.9906], ["S", "9b", 0.0386, 0.6099, 0.754], ["S", "9b", 0.0588, 0.1665, 0.4266], ["S", "9b", 0.11, 0.3448, 0.7197], ["S", "9b", 0.1933, 0.1295, 0.7486]], "relaxed_in": "r²SCAN", "starting_structure": "a measured one from the Crystallography Open Database"}, "ground_state": {"method": "r²SCAN", "program": "our DFT code", "energy_above_hull_meV_per_atom": 29, "magnetic_order": "none"}, "notes_on_the_results": {"notes": ["Charges from +1 to −1 were calculated, in a supercell of 50 atoms whose images lie 10.1 Å apart. There, at one mean-value k-point, away from Γ, VASP relaxed eleven defect structures with PBEsol, and then, with r²SCAN, the best at each charge that the defect held. A relaxation stops, often at its first step in the second functional, once it is predicted to gain under 4 meV more in the first or 8 meV in the second, and that gain is counted. One that runs out of steps may have up to 50 meV left. The size correction (after Kumagai and Oba) uses a static permittivity of 15.3 to 15.5 by axis, from our DFT code's perturbation theory with r²SCAN. That functional gives this crystal a direct gap of only 0.53 eV, so the permittivity is a rough one, from a coarse k-mesh that avoids the points of high symmetry.", "Aligned by the mean electrostatic potential, HSE06's valence-band top lies 0.53 eV below r²SCAN's, and its conduction-band bottom 0.17 eV above r²SCAN's, whose gap is 0.54 eV with the supercell's settings. These values leave out spin–orbit coupling, which hardly changes the ground state's gap. Unless it is said below, a deep level stays put while those edges move, so its depth changes by that edge's shift.", "The level (+1/−1) takes more than one electron at once (negative U), and there the charge 0 lies 0.13 eV higher.", "At a charge of +1, it has 4 S at 2.69 to 3.07 Å and 1 Cu at 3.27 Å, where Hg had 4 S at 2.54 to 2.60 Å, and lies 0.9 Å off the site. At a charge of −1, it has 5 S at 2.66 to 3.18 Å and 2 Cu at 3.17 to 3.22 Å, where Hg had 4 S at 2.54 to 2.60 Å, and lies 0.8 Å off the site, and one As atom has moved 0.7 Å away from the defect's site.", "These energies put the crystal 29 meV per atom above its competing phases of other formulas, which is within the functional's error, so it is taken as level with them, which narrows the chemical potentials' range or fixes them.", "At a charge of −1 the defect can capture a hole from the valence-band top, which frees 0.88 eV. Its luminescence isn't settled, since with the atoms held the charge of 0 didn't stay on the defect, so these numbers are only for information. The atoms then move, by 14.6 amu^½ Å in mass-weighted distance, and give 0.36 eV to phonons, so the emission peaks at 0.52 eV. Of that relaxation, 0.03 eV is the correction for the cell's size, mostly for the ions' polarisation beyond it. The motion and its forces are only those within the cell. By the forces that set off that motion, the phonons' mean energy is 12 meV, and so the Huang–Rhys factor is 29. That makes the band 0.16 eV wide at half its height in the cold, and 0.33 eV at 300 K. The two states' parabolas cross 0.19 eV up, which is the classical barrier to capture without light. Any error in HSE06's gap passes into these energies. This capture is at the level (0/−1), 0.88 eV above the valence-band top and 0.37 eV below the conduction-band bottom. That isn't among the levels above, since the state at a charge of 0 misses being stable by 0.13 eV where it comes nearest. In that state, with one unpaired electron and 33% of the atoms' spin on one As, it has 6 S at 2.72 to 3.26 Å and 2 Cu at 3.12 to 3.15 Å, where Hg had 4 S at 2.54 to 2.60 Å, and lies 1.0 Å off the site."], "on_the_method": {"known_error": "Twenty donors' levels were 0.15 eV from measured ones on average, but the seven deeper than 0.1 eV were 0.4 off and the worst 1.4; formation energies were 0.5 eV off for Schottky and Frenkel pairs, nearly all in halides, and a like calculation of neutral oxygen vacancies was 0.8 eV off."}}, "run_times": {"this_property": ["Our DFT code, HSE06 single point with band energies (25 atoms, 28 k-points, bands at 2 k-points): 4.8 min on 16 vCPUs (AMD EPYC).", "Our DFT code, r²SCAN single point with band energies (25 atoms, 54 k-points, bands at 4 k-points): 15 s on 16 vCPUs (AMD EPYC).", "Our DFT code, r²SCAN DFPT permittivity and Born charges with their ground state (25 atoms, 3×3×3 k-mesh): 11 min on 16 vCPUs (AMD EPYC).", "Our DFT code, r²SCAN DFPT Γ-point phonons with their ground state (25 atoms, 3×3×3 k-mesh): 2.9 min on 16 vCPUs (AMD EPYC).", "pydefect, finite-size charge corrections, 19 runs: 2 to 4 s each on 4 vCPUs (AMD EPYC), summing to 52 s.", "Its runs, timed or not, include those on the perfect crystal, and any on an element, but not those behind its hull of competing phases."]}}